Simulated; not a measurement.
{"material": "amorphous Ti₀.₉Dy₀.₁O₁.₉₅ on GaN", "family": "amorphous insulators on GaN and silicon carbide", "design": {"channel": "GaN", "host": "Ti", "guest": "Dy", "share": 0.1, "nitrogen": 0}, "what": "one cell of amorphous Ti₀.₉Dy₀.₁O₁.₉₅", "formula": "Dy4Ti32O70", "method": "Quenched from the melt with the learned potential PET-MAD, which also gave the vibrations, and relaxed with its cell in r²SCAN (our DFT code). The gap with vibrations is from one snapshot, so its difference from the gap at rest is noisy. A gap is at Γ. It passes over one filled level for every 20 anions, and up to as many empty ones that are spread over fewer than ten atoms. The number of empty levels that are passed over is 1 in r²SCAN, 0 in HSE06, and in dielectric-dependent PBE0 0 at rest and 3 in the snapshot. So those four gaps may not all end on the same level. With no empty level passed over in each, and the same filled ones, the gaps would be 3.36, 4.56, 5.10 and 4.06 eV. Our DFT code is version 0.2.0, and VASP is version 6.6.1, in our patched build r10. PET-MAD gives forces in two ways, as the gradient of its energy and by a quicker direct prediction, which needn't agree with it. This cell was quenched with the gradient, and the glasses in the method's own check against measurements with the direct forces. The optical permittivity is from r²SCAN in VASP.", "check_against_measurements": {"summary": "Barriers for holes were compared with 18 photoemission values from three groups, mostly of simple oxides on GaN. A change of insulator within one group's values was 0.63 eV off, against 1.03 eV for predicting no change, but among the metal oxides alone it was hardly better than predicting no change. Barriers for electrons failed the same check (1.6 eV off, no better than no change), and oxynitrides, the interface's own dipole and the other properties are unchecked.", "properties": {"barrier for holes": {"bar": "missed, with an error in a change of 0.63 eV, where 0.5 was allowed and predicting no change gives 1.03", "least_change_taken_as_resolved": "0.65 eV"}}, "failed": {"barrier for electrons": "an error in a change of 1.63 eV, against a bar of 0.50 and 1.60 for predicting no change"}}, "known_limit": "Against 12 measured cases on GaN and SiC, ten of this method's conduction edges were within about 0.8 eV, as often high as low. MgO's was about 3 eV too low, and that of an oxide of Al and Ti 1.5 eV too high. So a change in the barrier for electrons between insulators was no better than predicting none. Where our DFT code holds a lanthanide's 4f shell in the core, it uses pslibrary's PAW files with an added f projector. That projector was set by agreement with VASP, so a repeat in VASP isn't wholly independent.", "caveats": ["The learned potential treated Dy as Y. DFT has Dy with its 4f shell in the core, so the edges leave out any 4f levels.", "By our own rule, a cell is partly crystallised if its cations' strongest Bragg peak is over half a perfect crystal's. Glassy ones have 0.15 to 0.4 of it, and some lie between.", "The hybrid's gaps of these glasses can miss those of real films by about 2 eV either way. Silica's is 9.9 eV against a measured 8.9 (Afanas'ev and Stesmans, 2000), and MgO's barriers on GaN are 2.3 eV for holes and 0.1 for electrons, against a measured 1.2 and 2.8 (Supardan and colleagues, 2019)."], "quench_ps": 14.4, "partly_crystallised": false, "density_g_cm3": 3.791, "optical_permittivity_zz": 4.417, "gap_ev": {"r2scan": 3.453, "hse06": 4.562, "dielectric_dependent_pbe0": 5.101, "dielectric_dependent_pbe0_with_vibrations": null}, "cations": {"Dy": {"anions_around": 6.75, "median_bond_angstrom": 2.298}, "Ti": {"anions_around": 5.25, "median_bond_angstrom": 1.912}}, "largest_force_left_ev_angstrom": 0.062, "structure_from_learned_potential": {"lattice_angstrom": [[11.437, 0.0, 0.0], [0.0, 11.437, 0.0], [0.0, 0.0, 11.437]], "sites_fractional": [["Ti", 0.4291, 0.3866, 0.4836], ["Ti", 0.492, 0.588, 0.6505], ["Dy", 0.2271, 0.2064, 0.3194], ["O", 0.3121, 0.9782, 0.9405], ["O", 0.3055, 0.2853, 0.8918], ["Ti", 0.1957, 0.5682, 0.5918], ["O", 0.6884, 0.4629, 0.1178], ["Ti", 0.7963, 0.3349, 0.155], ["O", 0.4956, 0.6169, 0.2152], ["O", 0.838, 0.5325, 0.4873], ["O", 0.7331, 0.3962, 0.7765], ["O", 0.5087, 0.8394, 0.3535], ["O", 0.7657, 0.5888, 0.9223], ["Ti", 0.6562, 0.5835, 0.2108], ["O", 0.9365, 0.0711, 0.4555], ["O", 0.1418, 0.681, 0.6921], ["O", 0.5805, 0.314, 0.9118], ["O", 0.0102, 0.5861, 0.3464], ["O", 0.3765, 0.6444, 0.7462], ["Ti", 0.8935, 0.7031, 0.4444], ["O", 0.1932, 0.6677, 0.4667], ["Ti", 0.591, 0.333, 0.7422], ["O", 0.8881, 0.7736, 0.0243], ["O", 0.806, 0.6578, 0.2499], ["O", 0.9382, 0.7385, 0.5883], ["Ti", 0.2, 0.0485, 0.6283], ["Ti", 0.7157, 0.4374, 0.9302], ["Ti", 0.5072, 0.0502, 0.6495], ["O", 0.3546, 0.0395, 0.6688], ["Dy", 0.3364, 0.4953, 0.1897], ["Ti", 0.5574, 0.1581, 0.3784], ["O", 0.549, 0.9736, 0.7957], ["O", 0.2054, 0.7473, 0.9355], ["O", 0.6886, 0.8429, 0.9171], ["O", 0.4377, 0.1644, 0.2628], ["O", 0.5363, 0.6855, 0.5388], ["Ti", 0.0524, 0.7267, 0.0135], ["O", 0.8227, 0.3307, 0.0044], ["O", 0.6139, 0.051, 0.1055], ["Ti", 0.5124, 0.2056, 0.127], ["Ti", 0.4365, 0.4005, 0.9346], ["O", 0.9105, 0.4228, 0.2242], ["O", 0.0024, 0.8218, 0.8441], ["O", 0.4413, 0.4044, 0.763], ["Ti", 0.7351, 0.0703, 0.2029], ["Ti", 0.7121, 0.4281, 0.4706], ["O", 0.2088, 0.4424, 0.7107], ["Ti", 0.272, 0.1471, 0.9802], ["O", 0.3561, 0.2878, 0.5736], ["O", 0.3702, 0.5259, 0.5514], ["Ti", 0.8562, 0.891, 0.8977], ["O", 0.5757, 0.3048, 0.4403], ["O", 0.6865, 0.0667, 0.3518], ["O", 0.5586, 0.527, 0.9288], ["O", 0.4363, 0.1319, 0.0097], ["Ti", 0.0753, 0.9695, 0.4084], ["Ti", 0.6035, 0.8121, 0.4727], ["O", 0.3454, 0.3768, 0.3493], ["O", 0.8324, 0.3198, 0.4245], ["O", 0.1955, 0.8806, 0.3336], ["O", 0.0584, 0.2987, 0.3842], ["O", 0.2128, 0.1757, 0.1216], ["O", 0.0647, 0.0897, 0.2828], ["Ti", 0.9733, 0.445, 0.4223], ["O", 0.084, 0.8996, 0.0491], ["Ti", 0.1686, 0.9275, 0.9085], ["Ti", 0.3403, 0.667, 0.8997], ["O", 0.2808, 0.6732, 0.2509], ["O", 0.0825, 0.9262, 0.5653], ["O", 0.4894, 0.0795, 0.4878], ["O", 0.3379, 0.5285, 0.9843], ["O", 0.7511, 0.7748, 0.4389], ["Ti", 0.6313, 0.6744, 0.9218], ["O", 0.1261, 0.0886, 0.9273], ["Ti", 0.6565, 0.861, 0.7491], ["Dy", 0.02, 0.0711, 0.0912], ["O", 0.4418, 0.3518, 0.0955], ["Ti", 0.1429, 0.7327, 0.3289], ["O", 0.0716, 0.479, 0.5376], ["Ti", 0.2782, 0.3113, 0.7226], ["O", 0.9918, 0.8162, 0.3743], ["O", 0.8699, 0.1776, 0.201], ["O", 0.8052, 0.9071, 0.7422], ["Ti", 0.0256, 0.5338, 0.1706], ["O", 0.8164, 0.9328, 0.1972], ["O", 0.0716, 0.7011, 0.1717], ["Ti", 0.4165, 0.7633, 0.245], ["O", 0.6576, 0.7206, 0.1012], ["O", 0.8751, 0.0231, 0.9668], ["O", 0.1725, 0.1893, 0.693], ["O", 0.5806, 0.1893, 0.6849], ["O", 0.0179, 0.5716, 0.0119], ["O", 0.6024, 0.915, 0.5966], ["O", 0.1526, 0.4522, 0.1853], ["Dy", 0.5011, 0.9432, 0.9867], ["O", 0.1704, 0.9263, 0.7468], ["O", 0.2011, 0.0797, 0.466], ["Ti", 0.7972, 0.7809, 0.1521], ["O", 0.6575, 0.2443, 0.2004], ["O", 0.6156, 0.6978, 0.7558], ["O", 0.4677, 0.7467, 0.9405], ["Ti", 0.9393, 0.1894, 0.3632], ["O", 0.5913, 0.4512, 0.5993], ["O", 0.6491, 0.5059, 0.355], ["Ti", 0.0529, 0.8083, 0.685], ["O", 0.4119, 0.8609, 0.1349]]}, "structure_after_r2scan": {"lattice_angstrom": [[11.028, 0.045, 0.217], [0.045, 10.902, 0.053], [0.217, 0.053, 12.034]], "sites_fractional": [["Ti", 0.4299, 0.4094, 0.4821], ["Ti", 0.4937, 0.6409, 0.6331], ["Dy", 0.2248, 0.2255, 0.2975], ["O", 0.318, 0.9762, 0.9117], ["O", 0.3055, 0.2789, 0.8879], ["Ti", 0.1884, 0.5818, 0.5958], ["O", 0.6707, 0.4615, 0.1791], ["Ti", 0.7811, 0.3329, 0.1584], ["O", 0.4796, 0.6468, 0.2242], ["O", 0.8294, 0.5459, 0.4842], ["O", 0.7412, 0.3978, 0.7554], ["O", 0.4858, 0.8598, 0.3338], ["O", 0.7878, 0.5756, 0.9166], ["Ti", 0.6394, 0.6044, 0.2446], ["O", 0.9347, 0.0669, 0.4527], ["O", 0.1218, 0.7019, 0.6798], ["O", 0.5886, 0.2979, 0.884], ["O", 0.0341, 0.552, 0.3354], ["O", 0.3852, 0.6649, 0.7453], ["Ti", 0.857, 0.7241, 0.4536], ["O", 0.186, 0.6683, 0.4605], ["Ti", 0.5888, 0.3436, 0.7258], ["O", 0.8896, 0.7556, 0.0199], ["O", 0.7949, 0.6618, 0.2884], ["O", 0.9062, 0.7582, 0.5885], ["Ti", 0.1984, 0.0558, 0.6226], ["Ti", 0.7255, 0.4201, 0.9047], ["Ti", 0.5167, 0.0424, 0.6561], ["O", 0.3521, 0.0267, 0.6593], ["Dy", 0.3577, 0.4941, 0.1829], ["Ti", 0.5517, 0.1529, 0.3762], ["O", 0.5536, 0.9598, 0.7888], ["O", 0.2219, 0.7445, 0.9257], ["O", 0.6953, 0.8281, 0.9069], ["O", 0.4248, 0.1488, 0.2724], ["O", 0.4835, 0.7727, 0.5454], ["Ti", 0.0613, 0.7225, 0.0091], ["O", 0.7896, 0.3168, 0.0134], ["O", 0.6157, 0.0268, 0.1095], ["Ti", 0.5039, 0.1783, 0.1363], ["Ti", 0.4452, 0.3783, 0.9341], ["O", 0.9216, 0.4134, 0.1824], ["O", 0.0182, 0.8091, 0.8616], ["O", 0.4398, 0.4137, 0.7735], ["Ti", 0.7346, 0.0502, 0.2055], ["Ti", 0.6984, 0.4385, 0.4714], ["O", 0.2075, 0.463, 0.717], ["Ti", 0.2738, 0.1387, 0.9759], ["O", 0.364, 0.3076, 0.5819], ["O", 0.368, 0.5518, 0.5493], ["Ti", 0.8632, 0.8822, 0.9092], ["O", 0.5776, 0.2993, 0.4408], ["O", 0.6757, 0.0361, 0.3481], ["O", 0.5812, 0.5083, 0.9506], ["O", 0.4441, 0.1225, 0.0067], ["Ti", 0.0907, 0.9753, 0.4099], ["Ti", 0.5712, 0.8818, 0.456], ["O", 0.3566, 0.3873, 0.3513], ["O", 0.8265, 0.3268, 0.4138], ["O", 0.2089, 0.8698, 0.3234], ["O", 0.0557, 0.2984, 0.3891], ["O", 0.2182, 0.1585, 0.1168], ["O", 0.0673, 0.089, 0.2833], ["Ti", 0.9752, 0.4439, 0.4383], ["O", 0.1017, 0.8856, 0.0503], ["Ti", 0.164, 0.9262, 0.8937], ["Ti", 0.3559, 0.6556, 0.8963], ["O", 0.2458, 0.6604, 0.2251], ["O", 0.0862, 0.9228, 0.5599], ["O", 0.4986, 0.0515, 0.4865], ["O", 0.3484, 0.5156, 0.9838], ["O", 0.7141, 0.799, 0.4409], ["Ti", 0.6588, 0.6654, 0.9679], ["O", 0.1192, 0.087, 0.9354], ["Ti", 0.6821, 0.8548, 0.733], ["Dy", 0.024, 0.0594, 0.1019], ["O", 0.453, 0.3345, 0.0936], ["Ti", 0.1272, 0.7152, 0.3322], ["O", 0.0637, 0.4822, 0.5513], ["Ti", 0.281, 0.3244, 0.7241], ["O", 0.9838, 0.8111, 0.3781], ["O", 0.8638, 0.1717, 0.2067], ["O", 0.8471, 0.8981, 0.7514], ["Ti", 0.0557, 0.5071, 0.1726], ["O", 0.8495, 0.9244, 0.1965], ["O", 0.0155, 0.6983, 0.1764], ["Ti", 0.3674, 0.7972, 0.2448], ["O", 0.6897, 0.7066, 0.1134], ["O", 0.8757, 0.0166, 0.9813], ["O", 0.1726, 0.2024, 0.6872], ["O", 0.5811, 0.1925, 0.6713], ["O", 0.0829, 0.5571, 0.027], ["O", 0.6455, 0.9398, 0.6031], ["O", 0.1796, 0.4023, 0.195], ["Dy", 0.5073, 0.9317, 0.9749], ["O", 0.1291, 0.9585, 0.7456], ["O", 0.2026, 0.0874, 0.4602], ["Ti", 0.8556, 0.759, 0.1745], ["O", 0.6441, 0.2214, 0.2156], ["O", 0.6326, 0.7013, 0.7078], ["O", 0.4885, 0.7286, 0.9485], ["Ti", 0.9333, 0.1873, 0.36], ["O", 0.5861, 0.4648, 0.5954], ["O", 0.6048, 0.5323, 0.3894], ["Ti", 0.0173, 0.8308, 0.684], ["O", 0.3897, 0.8746, 0.1238]]}, "notes_on_the_results": {"why_null": "Values of dielectric_dependent_pbe0_with_vibrations that aren't known to be sound are left out."}, "run_times": ["r²SCAN and HSE06 on the channel's crystal in our DFT code (4 atoms): 11 s on 16 vCPUs (Intel Xeon).", "melt and quench of the insulator on the channel with PET-MAD, 10 runs (286 atoms): 1,099 to 1,858 s each on 16 vCPUs (AMD EPYC).", "r²SCAN relaxation of the stack in our DFT code, 10 runs (376 atoms): 395 to 1,068 s each on 16 vCPUs (AMD EPYC, Intel Xeon).", "melt, quench and vibrations of the glass with PET-MAD, on its energy's gradient, 6 runs (106 atoms): 3,571 to 3,688 s each on 4 vCPUs (AMD EPYC).", "r²SCAN relaxation of the glass in our DFT code, 6 runs (106 atoms): 154 to 580 s each on 16 vCPUs (AMD EPYC).", "levels of the glass in our DFT code, once with HSE06 and twice with dielectric-dependent PBE0, 6 runs (106 atoms): 345 to 562 s each on 16 vCPUs (AMD EPYC, Intel Xeon)."]}